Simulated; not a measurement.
{"series": "CH3CH2C(C)O* + O* → CH3CHC(C)O* + OH*, on the clean faces of conductors", "what_changes": "the face", "about": "These values are gathered from the members' own records, and the series may have further members that aren't given here. A pair of members is compared in the methods that have both. The methods disagree on it if two put it in opposite orders, each by more than any stated margin, and it's otherwise too close to tell if one is within that margin. Signs are counted likewise. A percentage is null where the mean size is within the margin. Agreement between methods doesn't show that they're right.", "quantities": [{"quantity": "the reaction's energy, in eV", "methods_and_checks": ["Plane-wave PAW DFT. rev-vdW-DF2 made the structures and vibrations, from starts that learned potentials proposed, and r²SCAN+rVV10, optB88-vdW and RPBE are single points on those structures. optB88-vdW is close kin to rev-vdW-DF2, so their agreement shows little, and RPBE has no dispersion, so it binds large fragments too weakly. A star marks what is adsorbed. Each fragment is alone in its cell on a clean face, where a film that grows is crowded and rough. Energies are electronic, with no zero-point energy unless they say so. Against 9 binding energies of H, O and small molecules on Ru, Rh and Ir, derived from measurements, the mean absolute error was 0.33 eV (29% of the mean size) in rev-vdW-DF2, 0.49 (43%) in r²SCAN+rVV10, 0.33 (29%) in optB88-vdW and 0.29 (25%) in RPBE. In rev-vdW-DF2, all of them were too strong. RPBE's error is mostly that of NH₃ and two alkanes, which it binds too weakly or not at all. In rev-vdW-DF2, 7 differences between them of over 0.2 eV (0.61 on average) were 25% off, and 100% had the right sign. So rev-vdW-DF2 missed our pass mark (0.2 eV and 25%, with differences under 50% off and 85% right in sign). Trends between faces are barely tested. No measured case had a halogen, a precursor or a large ligand, or was on Mo or a compound."], "members": [{"member": "Mo(321)", "rev-vdW-DF2": 0.54, "r²SCAN+rVV10": 0.53, "optB88-vdW": 0.58, "RPBE": 0.7}, {"member": "Ru(10-15)", "rev-vdW-DF2": 0.03, "r²SCAN+rVV10": 0.04, "optB88-vdW": 0.05, "RPBE": -0.06}], "agreement": {"margin": 0.05, "all methods but RPBE": {"on_each_member's_sign": {"agree": 1, "disagree": 0, "too_close_to_tell": 1}, "on_each_pair's_order": {"agree": 1, "disagree": 0}}, "all methods": {"on_each_member's_sign": {"agree": 1, "disagree": 0, "too_close_to_tell": 1}, "on_each_pair's_order": {"agree": 1, "disagree": 0}}, "r²SCAN+rVV10 against rev-vdW-DF2": {"on_each_member's_sign": {"agree": 1, "disagree": 0, "too_close_to_tell": 1}, "on_each_pair's_order": {"agree": 1, "disagree": 0}, "mean_difference": 0.0, "mean_absolute_difference_as_percent_of_the_mean_size": 3.5, "mean_absolute_difference_in_changes_between_members_as_percent_of_their_mean_size": 3.9}, "optB88-vdW against rev-vdW-DF2": {"on_each_member's_sign": {"agree": 1, "disagree": 0, "too_close_to_tell": 1}, "on_each_pair's_order": {"agree": 1, "disagree": 0}, "mean_difference": 0.03, "mean_absolute_difference_as_percent_of_the_mean_size": 10.5, "mean_absolute_difference_in_changes_between_members_as_percent_of_their_mean_size": 3.9}, "RPBE against rev-vdW-DF2": {"on_each_member's_sign": {"agree": 1, "disagree": 0, "too_close_to_tell": 1}, "on_each_pair's_order": {"agree": 1, "disagree": 0}, "mean_difference": 0.035, "mean_absolute_difference_as_percent_of_the_mean_size": 43.9, "mean_absolute_difference_in_changes_between_members_as_percent_of_their_mean_size": 49.0}}}, {"quantity": "the barrier, as the rise from the reactants to the highest of them, the top and the products, in eV", "methods_and_checks": ["Plane-wave PAW DFT. rev-vdW-DF2 made the structures and vibrations, from starts that learned potentials proposed, and r²SCAN+rVV10, optB88-vdW and RPBE are single points on those structures. optB88-vdW is close kin to rev-vdW-DF2, so their agreement shows little, and RPBE has no dispersion, so it binds large fragments too weakly. A star marks what is adsorbed. Each fragment is alone in its cell on a clean face, where a film that grows is crowded and rough. Energies are electronic, with no zero-point energy unless they say so. Against 15 barriers of small molecules on Ru, Rh, Ir and NiAl, derived from measurements (three are those of functionals that match molecular beams, one of them RPBE), the mean absolute error was 0.41 eV (46% of the mean size) in rev-vdW-DF2, 0.50 (55%) in r²SCAN+rVV10, 0.35 (39%) in optB88-vdW and 0.16 (18%) in RPBE. On average rev-vdW-DF2 put the 7 from the gas 0.56 eV (77%) too low, the 5 splittings on the surface 0.29 eV (31%) too low and the 3 recombinations 0.28 eV (22%) too high. In rev-vdW-DF2, 29 differences between them of over 0.2 eV (0.87 on average) were 58% off, and 86% had the right sign. So rev-vdW-DF2 missed our pass mark (0.2 eV and 25%, with differences under 50% off and 85% right in sign). RPBE met it. Trends between faces are barely tested. No measured case had a halogen, a precursor or a large ligand, or was on Mo or a silicide."], "members": [{"member": "Mo(321)", "rev-vdW-DF2": 1.31, "r²SCAN+rVV10": 1.36, "optB88-vdW": 1.32, "RPBE": 1.45}, {"member": "Ru(10-15)", "rev-vdW-DF2": 1.35, "r²SCAN+rVV10": 1.49, "optB88-vdW": 1.34, "RPBE": 1.23}], "agreement": {"margin": 0.05, "all methods but RPBE": {"on_each_member's_sign": {"agree": 2, "disagree": 0}, "on_each_pair's_order": {"agree": 0, "disagree": 0, "too_close_to_tell": 1}}, "all methods": {"on_each_member's_sign": {"agree": 2, "disagree": 0}, "on_each_pair's_order": {"agree": 0, "disagree": 1}}, "r²SCAN+rVV10 against rev-vdW-DF2": {"on_each_member's_sign": {"agree": 2, "disagree": 0}, "on_each_pair's_order": {"agree": 0, "disagree": 0, "too_close_to_tell": 1}, "mean_difference": 0.095, "mean_absolute_difference_as_percent_of_the_mean_size": 7.1, "mean_absolute_difference_in_changes_between_members_as_percent_of_their_mean_size": null}, "optB88-vdW against rev-vdW-DF2": {"on_each_member's_sign": {"agree": 2, "disagree": 0}, "on_each_pair's_order": {"agree": 0, "disagree": 0, "too_close_to_tell": 1}, "mean_difference": 0.0, "mean_absolute_difference_as_percent_of_the_mean_size": 0.8, "mean_absolute_difference_in_changes_between_members_as_percent_of_their_mean_size": null}, "RPBE against rev-vdW-DF2": {"on_each_member's_sign": {"agree": 2, "disagree": 0}, "on_each_pair's_order": {"agree": 0, "disagree": 0, "too_close_to_tell": 1}, "mean_difference": 0.01, "mean_absolute_difference_as_percent_of_the_mean_size": 9.8, "mean_absolute_difference_in_changes_between_members_as_percent_of_their_mean_size": null}}}]}